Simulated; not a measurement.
{"formula": "B4C", "space_group": "R-3m", "property": "the elastic constants, and the bulk, shear and Young's moduli", "method": {"name": "small strains, starting from the crystal as relaxed in LDA", "program": "our DFT code", "run_in": "LDA", "as_run": ["Our DFT code strained the relaxed crystal, in LDA."], "in_general": "The cell is strained slightly along each independent direction, its atoms are relaxed, and the elastic constants are read from the stresses, in the ground state's own method and magnetic order. The moduli are Hill's means for a dense polycrystal at 0 K. They say how a perfect crystal gives at first, and nothing of when it yields or breaks. Our DFT code, VASP or ABINIT gives the forces and stresses, and our own scripts fit the constants to them. Outside our DFT code they also relax the atoms, and they correct VASP's stress for its cutoff.", "caveats": ["This is the ideal B₁₂(CCC) structure that was first published. Real boron carbide has mostly B₁₁C icosahedra and C–B–C chains, and a model of that is calculated apart."]}, "notes": ["Our DFT code strained the relaxed crystal, in LDA."], "structure": {"cell": {"a": 5.575, "c": 11.966}, "sites": [["B", "18h", 0.1078, 0.8922, 0.3863], ["B", "18h", 0.1657, 0.8343, 0.1405], ["C", "3a", 0, 0, 0], ["C", "6c", 0, 0, 0.1104]], "relaxed_in": "LDA", "starting_structure": "a calculated one from the Materials Project"}, "values": {"bulk_modulus_in_GPa": 243, "shear_modulus_in_GPa": 178, "Young's_modulus_in_GPa": 428}, "notes_on_the_results": {"notes": ["Elastic constants in GPa (atoms relaxed under strains of about 1%, x along a and y in the plane of a and b): C₁₁ = 522, C₁₂ = 132, C₁₃ = 83.3, C₃₃ = 542, C₄₄ = 143, C₁₄ = 20.5.", "A polycrystal, by Hill's mean: bulk modulus 243 GPa, shear modulus 178 GPa, Young's modulus 428 GPa, Poisson's ratio 0.21."]}, "run_times": {"this_calculation": ["Our DFT code, LDA relaxation in a fixed cell for the elastic constants, 4 runs (15 atoms, 243 k-points, 5 steps): 6 to 33 s each on 16 vCPUs (Intel Xeon), summing to 69 s.", "Our DFT code, LDA relaxation in a fixed cell for the elastic constants (15 atoms, 243 k-points, 1 step): 5 s on 4 vCPUs (Intel Xeon).", "Together these used 19 vCPU-minutes."]}}